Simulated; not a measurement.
{"formula": "SrCu4Zn4", "space_group": "I4/m", "property": "orbital make-up of the electronic states", "method": {"name": "r²SCAN, with Löwdin's projections of the states", "program": "our DFT code", "known_error": "In our tests on 61 crystals, our DFT code and VASP agreed within 0.05 eV on a centre and 1 point on a share nine times in ten, but another choice of orbitals often changes a share by 10 to 60% of itself, and typically moves a centre by 0.1 eV, or by 0.3 for an early metal's d and 0.7 for a metal's p."}, "notes": ["Our DFT code projects the states on free atoms' orbitals, made orthogonal by Löwdin's method, and our own script averages over energy, so counts and shares are approximate.", "A shell's centre is the mean energy of the middle 80% of its filled states, over all its element's atoms, and its marks are the means around their 10% and 90% points. Its count includes its share of the bonds, so a formally empty shell has one too.", "In our tests against measurement (in arXiv:1505.05245 and arXiv:2007.11150), r²SCAN put the d states of Zn and Cd 1.6 to 3.2 eV too high.", "Energies are from the Fermi level, and states are counted down to −12 eV, or −17 for Zn 3d. A shell may have gaps between its marks, so its centre is a mean and needn't be a level. Weight in a distant band can pull a mark far out, and the centre too.", "Densities of states are of both spins, and are converged to about 5%, except beside narrow peaks and in dips. Those at the Fermi level are averaged over about 0.1 eV, so beside a steep edge they take in its tail.", "The empty d shell of Sr is projected on for the shares, and not for the counts.", "The d shell of Sr is wide enough to take in part of the neighbours' states, so its weight at the Fermi level can be too high."], "caution": "Some of these results are doubtful; see the notes after them.", "values": {"filled_shells": {"Cu 3d": {"electrons_per_atom": 9.8, "centre_eV": -3.17, "lower_mark_eV": -4.3, "upper_mark_eV": -2.3}, "Zn 3d": {"electrons_per_atom": 10.0, "centre_eV": -7.48, "lower_mark_eV": -7.9, "upper_mark_eV": -7.1}}, "states_at_the_fermi_level_per_eV_per_atom": 0.35, "mean_states_per_eV_per_atom_in_ranges_from_the_fermi_level": {"−1.5 to 0 eV": 0.37, "−0.3 to 0 eV": 0.37, "0 to 0.3 eV": 0.32, "0 to 1.5 eV": 0.33}, "shares_at_the_fermi_level_percent": {"Sr 4d": 21, "Cu 3d": 11, "Zn 3d": 1, "the rest": 67}, "states_at_the_fermi_level_per_eV_per_atom_of_its_element": {"Sr 4d": 0.65, "Cu 3d": 0.087, "Zn 3d": 0.008}}, "structure": {"cell": {"a": 8.382, "c": 4.291}, "sites": [["Sr", "2a", 0, 0, 0], ["Cu", "8h", 0.1012, 0.4016, 0], ["Zn", "8h", 0.2161, 0.6718, 0]], "relaxed_in": "r²SCAN", "starting_structure": "a calculated one from the Alexandria database"}, "ground_state": {"method": "r²SCAN", "program": "our DFT code", "energy_above_hull_meV_per_atom": 36, "magnetic_order": "none"}, "notes_on_the_results": {"notes": ["Within 1.5 eV of the Fermi level the density of states, per eV and atom and averaged over about 0.1 eV, is highest (0.40) at −0.85 eV. Within 1.5 eV of the Fermi level it is lowest (0.26) at +0.80 eV.", "The rest of the states lies in shells that aren't named, such as most elements' outer s, or in no orbital, as between the atoms. At the Fermi level it is so large that the named shells are a poor description. Most metals' empty p shells aren't projected on, so their neighbours' counts and shares take in part of that weight."]}, "run_times": {"this_property": ["Our DFT code, r²SCAN single point with density of states, 2 runs (9 atoms, 9×9×9 k-mesh, 17×17×17 k-mesh for the density of states): 34 to 41 s each on 16 vCPUs (AMD EPYC).", "Of these, the runs added for the analysis of the shells (methods run: r²SCAN) used 9.1 vCPU-minutes.", "Of these, the runs added for the analysis of the Fermi level (methods run: r²SCAN) used 11 vCPU-minutes.", "A calculation may also rest on runs that weren't added for it."]}}